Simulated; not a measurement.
{"formula": "BaNi2Sn2O7", "space_group": "I4/mmm", "property": "quasiparticle band gap", "method": {"name": "G₀W₀ from r²SCAN, without phonons or spin–orbit coupling, but for the values that name the coupling", "program": "VASP 6.6.1", "known_error": "In our tests on 16 magnetic insulators of 3d metals, G₀W₀ from r²SCAN missed the measured gap, mostly an optical one, by 0.35 eV on average and by 1.1 at worst, and was usually too narrow."}, "notes": ["The d orbitals of Ni are filled as in the ground state, but neither r²SCAN nor G₀W₀ has a U.", "Whether the gap is direct is judged in the zone of the magnetic cell, which is twice as large as the crystal's primitive cell and folds its bands.", "In our tests from r²SCAN on three crystals with straight Ni–O–Ni or Ni–F–Ni links, finding the basis's effect with parallel spins left the gap 0.2 to 0.35 eV too narrow.", "VASP gives the quasiparticle levels, in the ground state's magnetic order, and our own scripts extrapolate them in k-points and basis and interpolate them between k-points.", "The remaining notes are on the crystal's structure and ground state.", "r²SCAN+U can choose the wrong magnetic order, or give one to a crystal that really has none."], "values": {"band_gap_eV": 2.46, "gap_type": "indirect, but nearly direct", "least_direct_gap_eV": 2.55, "numerical_error_eV": 0.22, "band_gap_with_spin_orbit_eV": 2.46, "band_gap_in_r²SCAN_eV": 1.44, "quasiparticle_weight_at_valence_top": 0.7, "quasiparticle_weight_at_conduction_bottom": 0.82}, "structure": {"cell": {"a": 4.152, "c": 16.966}, "sites": [["Ba", "2a", 0, 0, 0], ["Ni", "4d", 0, 0.5, 0.25], ["Sn", "4e", 0, 0, 0.3809], ["O", "2b", 0, 0, 0.5], ["O", "4e", 0, 0, 0.2607], ["O", "8g", 0, 0.5, 0.1235]], "relaxed_in": "r²SCAN+U (U = 2.4 eV on Ni)", "starting_structure": "a calculated one from the Alexandria database"}, "ground_state": {"method": "r²SCAN+U", "program": "our DFT code", "energy_above_hull_meV_per_atom": 49, "band_gap_eV": 2.06, "band_gap_with_spin_orbit_eV": 2.06, "magnetic_order": "antiferromagnetic"}, "notes_on_the_results": {"notes": ["In r²SCAN+U the valence-band top lies elsewhere.", "By their charge within the atoms' spheres, at the nearest k-points that were calculated, the states at the top are 62% Ni d and 28% O p, and those at the bottom 34% Sn s, 19% O s and 11% O p. At the k-points that were calculated, the lowest empty level with 35% or more of its charge in d orbitals lies 1.73 eV above the bottom. It has 63% in them, with most on Ni. In r²SCAN that margin is 1.32 eV. In these runs r²SCAN's own gap is 1.44 eV. The electrons' permittivity ε∞, in the RPA on r²SCAN's orbitals, is 4.6 on the finest mesh. The quasiparticles' weights Z are 0.70 at the top and 0.82 at the bottom.", "Convergence: meshes of 4, 8 and 15 k-points, with the screening and the empty bands cut off at 100 eV, put the two edge states 2.47 eV apart. Extrapolating the mesh changes that by 0.00 eV, and extrapolating the basis by −0.02 eV. These steps are numerical, and only their sum is G₀W₀'s gap. The basis's effect was found on a coarse mesh, in the chemical cell with parallel spins, with cutoffs of up to 370 eV, and carried to these states by a fit on their orbitals. The gap's numerical error is about ±0.22 eV, mostly from the basis.", "With spin–orbit coupling and the spins along c, the gap is 2.46 eV and the lowest empty d level lies 1.73 eV above the bottom. The shifts are those of like states in self-consistent r²SCAN+U, at the edges' k-points and others near them in energy. That run has a U of 4 eV, starts from the collinear filling of the d orbitals, and tries no other."]}, "run_times": {"this_property": ["Our DFT code, r²SCAN+U single point with band energies (24 atoms, 160 k-points, bands at 3 k-points, spin-polarised): 10 s on 16 vCPUs (AMD EPYC)."]}}